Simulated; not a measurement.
{"formula": "Cs2Pb(SO4)2", "space_group": "R-3m", "property": "refractive index and optical absorption", "method": {"name": "r²SCAN by independent particles, moved to HSE06's gap, without excitons, local fields, phonons or spin–orbit coupling", "program": "dft", "known_error": "In our tests on 54 crystals with direct gaps over 1.2 eV, it missed the refractive index measured below the gap by 3% on average, while Abbe numbers were about a quarter too high, and absorption near the edge was often only half the measured."}, "notes": ["If p, d or f levels of Pb form a band edge, spin–orbit coupling mixes them, which can brighten a weak or forbidden transition, though not one that parity forbids, and can shrink the spread between polarisations.", "The onsets share the error of HSE06's gap. In our tests on 56 compounds of Tl, Pb or Bi, HSE06 without spin–orbit coupling missed the measured gap by 0.5 eV on average, and was usually too wide.", "Coordinates of k are in the reciprocal axes of the conventional cell.", "The remaining notes are on the crystal's structure and ground state.", "The gap in r²SCAN is typically 20 to 30% too narrow, by our tests.", "With spin–orbit coupling a gap in r²SCAN is usually too narrow, so it needn't be nearer the real one than the gap without."], "caution": "Some of these results are doubtful; see the notes after them.", "values": {"refractive_index_at_long_wavelengths": 1.72, "electronic_permittivity": 2.96, "refractive_index_at_589_nm": 1.74, "birefringence_at_long_wavelengths": 0.003, "birefringence_at_589_nm": 0.004, "abbe_number": 53, "onset_of_direct_absorption_at_1_per_μm_eV": 5.98, "onset_above_band_gap_eV": 0.11, "onset_of_direct_absorption_at_10_per_μm_eV": 6.13, "direct_absorption_at_589_nm_per_μm": 0, "efficiency_of_an_ideal_solar_cell_0.5_μm_thick_by_direct_absorption_percent": 0.0}, "structure": {"cell": {"a": 5.715, "c": 23.186}, "sites": [["Cs", "6c", 0, 0, 0.203], ["Pb", "3a", 0, 0, 0], ["S", "6c", 0, 0, 0.3916], ["O", "6c", 0, 0, 0.3284], ["O", "18h", 0.1417, 0.8583, 0.5861]], "relaxed_in": "r²SCAN", "starting_structure": "a calculated one, made by putting other elements into a structure from the Materials Project or the Crystallography Open Database and relaxing it with the learned potential PET-OMat"}, "ground_state": {"method": "r²SCAN", "program": "dft", "energy_above_hull_meV_per_atom": 11, "magnetic_order": "none"}, "notes_on_the_results": {"notes": ["Every transition is moved up by 0.97 eV, which makes the least direct gap 5.98 eV, as in HSE06. The band gap in HSE06 is 5.86 eV, and without phonons nothing is absorbed between the two.", "The transition across r²SCAN's least direct gap, at the zone-boundary point k = (0.5, 0, 0.5), is weak: its Kane energy 2|p|²/m is 0.52 eV, as a mean over polarisations (0.77 across c and 0.02 along c). The first transition at that point whose mean Kane energy is 1 eV or more lies 1.49 eV higher.", "Some polarisation reaches 1 per μm at 5.98 eV, and at 6.52 eV all of them do, a spread of 0.55 eV. By axis, it is first reached at 5.98 eV across c and 6.52 eV along c.", "Up to 13 eV, the mean ε₂, smoothed by 0.1 eV, has 7 peaks, of which the lowest in energy and the most prominent are 0.61 at 6.2 eV, 3.2 at 7.6 eV, 2.5 at 8.9 eV and 3.7 at 11.6 eV.", "Spin–orbit coupling, which is left out, narrows the least direct gap by 0.71 eV, and may move the onsets by as much."]}, "run_times": {"this_property": ["HSE06 single point with band energies (13 atoms, 25 k-points, bands at 5 k-points): 17 s on 16 vCPUs (Intel Xeon).", "r²SCAN single point with independent-particle optics (13 atoms, 108 k-points, 91 bands, k·p interpolation between the k-points): 43 s on 4 vCPUs (Intel Xeon).", "r²SCAN single point with independent-particle optics (13 atoms, 108 k-points, 1 k-point for the optics, 28 empty bands): 12 s on 4 vCPUs (Intel Xeon).", "Together these used 8.2 vCPU-minutes."]}}